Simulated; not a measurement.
{"film": "CoAl", "face": "CoAl(110)", "precursor": "Co(Me-amd)2", "co_reactants": ["Al(C2H5)3"], "abbreviations": {"HMe-amd": "N,N'-dimethylacetamidine, C4H10N2", "Me-amd": "N,N'-dimethylacetamidinate, C4H9N2"}, "about": "A calculated cycle of thermal atomic layer deposition (ALD), in growth on one face of the film itself, so it says nothing of nucleation on another material. Its values are calculated, and use a measurement only where they say so. The precursor and the process may never have been tried, and volatility wasn't calculated. * marks an adsorbed species, (g) a gas and (s) a solid. Formulas show which atoms are joined, and no multiple bonds.", "caveat": "In rev-vdW-DF2's tests of this slab with Cl, CO and an adatom, a finer k-mesh than the energies' moved an energy of adsorption by up to 0.02 eV (0.8%), a wider cell (where the site was the same) by 0.006 eV (0.3%), and more held layers by 0.04 eV (1.9%), where the percentages are of those energies' mean size. The clean slab has no moment in rev-vdW-DF2, but r²SCAN+rVV10 has a magnetic state that is 41 meV an atom lower, which isn't used.", "series": ["Thermal ALD on CoAl(110) with Al(C2H5)3, in which the metal's precursor changes", "Thermal ALD on CoAl(110) from Co(Me-amd)2, in which the co-reactant changes", "Thermal ALD from Co(Me-amd)2 and Al(C2H5)3, in which the film or its face changes"], "conditions": "Co(Me-amd)2 at 10 Pa for 2 s, then Al(C2H5)3 at 100 Pa for 10 s, each followed by 5 s in vacuum. Single Al(C2H5)3 units are in equilibrium with larger molecules, which are taken to land as such units with no barrier.", "method": {"slab": "The slab was cut from the crystal at rev-vdW-DF2's lattice (a = 2.839 Å), and is 6.2 Å thick, with its lowest 50% of atoms held and Al and Co outermost. It's the face that NiAl and RhAl have lowest in rev-vdW-DF2, and its surface energy is 5% above that of CoAl's own lowest, (210), at the middle of the film's range of chemical potentials.", "dft": "Plane-wave PAW DFT in our DFT code. Each adsorbed fragment and each step was calculated alone on a slab about 11 to 14 Å wide. Learned potentials proposed poses and paths, and rev-vdW-DF2 gave the structures and the adsorbates' harmonic vibrations. r²SCAN+rVV10, optB88-vdW and RPBE are single points on those. optB88-vdW is close kin to rev-vdW-DF2, so their agreement shows little. RPBE has no dispersion, and can leave a molecule unbound on those structures, which acts as a false barrier to its landing, so its kinetics means little for bulky precursors. r²SCAN+rVV10 would make this slab a magnet, so for states with a moment it ran without spin, and rev-vdW-DF2's change with spin was added. ", "network": "The steps were listed by rule: the loss of each ligand, the scissions of small fragments, chosen transfers of H and of ligands, and the ways to volatile products. A step outside that list may be faster. A metal complex or silane that any of our cycles doses is taken only in the pose in which it lands, even where a step makes it on the face. Some have a form that is lower by 0.2 to about 2 eV, so such a step can be far too slow. A larger ligand breaks down only by the one or two routes that a rough search with the learned potential PET-MAD found easiest, and takes H in one order. That choice matters: for one Ru precursor, adding other cycles' carbon fragments cut the growth 7 to 600 times, and the precursor's own deposition thousands of times. The co-reactant by itself runs on all this cycle's steps, which depend on the precursor's ligands, so its own deposit, and whether growth counts as self-limited, can differ greatly between cycles on one face.", "rates": "Harmonic transition-state theory, on the adsorbates' own modes less a saddle's lowest, with those under 50 cm⁻¹ raised to that, and ideal gases with their full entropy. There's no tunnelling, and equivalent paths count once. Diffusion and a molecule's landing in its adsorbed state are assumed to have no barrier. An atom joins or leaves a solid, with no barrier, as a bare adatom. On a flat face a lone one usually lies well above the solid, so the last ligand may leave more easily at a real step or island. A metal atom can also do so with one of the face's O, as at a kink, and in a further run with one halogen. Either can give etching, which may or may not be real. Where DFT's layers of a compound film's own elements, or of Al or Zn, gather into islands, atoms also pass straight between those and the solids, which can speed etching as well as growth, though a step's values are a lone adatom's. Other atoms first have to leave theirs.", "simulation": "Our own mean-field rate equations, with 15 sites a nm² and nothing fitted to measurements, ran from the clean face for up to 100 cycles. Residues can go on building up for thousands, so even a growth that isn't marked as still changing may later fall, or stop. By-products never return, one with a metal, Si or B but no C or H leaves no faster than its vapour pressure in that functional allows (where it isn't also a reactant, and the calculated solids and 100 Pa of O2 can make it up; RPBE's is often many powers of ten above the others', and can give false etching), and the face keeps its structure. In a cycle, residues stay on top and block the face, and a solid that their chemical potentials favour is only noted. The precursor was also run by itself, on the steps that all its cycles on this face share, and once more with its metal's carbides, nitrides, oxides and phosphides free to grow and one atomic layer of the film within reach. Any carbon of its own can also become graphite, with no barrier, in a third such run, and in no other. In those three its own O, and its N except on a nitride, are crowded as its other fragments are. No other solid has a surface of its own, so the model can miss the growth of an oxide that ends a real window. The cycles ended sooner only where they repeated exactly, or were very slow to integrate. Any others are marked as still changing if their deposit varied by over 5% plus 0.005 atoms a nm² in the last 30, unless they swing. A swing's mean can depend on the time steps. The metal and each calculated compound of the film's two elements can grow, with no barrier to nucleation or to mixing, though a bare metal atom reaches a compound only through its pure solid, and one atomic layer of the earlier film can react in each cycle, or in the whole of a reactant's run by itself. Many windows rest on that depth. Bare foreign adatoms that are under 1e-20 a site name no solid, unless the face also holds islands of them, or bare carbon chains.", "crowding": "A fragment's binding weakens as in DFT's layers of it, or of one with the same two or more atoms other than H, and steeply beyond the densest, which a small cell can make too sharp for a large ligand. Any other, and NH3, is raised by the layer's spreading pressure times its van der Waals footprint, and if it's volatile by at most its binding. Any attraction in DFT's layers is left out, unless single atoms gather into islands. A gas with a calculated vapour pressure counts as volatile above 1e-4 Pa, a sharp switch that can itself start or stop the growth. Only this cycle's own layers lend their curves, so another cycle on this face may crowd the same fragment differently. A molecule that may lie on top of the layer takes almost no room, so one that evaporates slowly can pile up past a layer. A metal complex's saddle is raised as its reactants are, and any other by the mean of its two sides. There are no hydrogen bonds between unlike species, so NH3 and H2O are hindered too much. In 5678 of our rev-vdW-DF2 calculations of a fragment or a saddle in a layer of another, made after this rule was chosen, the mean rise was 0.52 eV, and 0.80 eV by this rule, whose mean error was 0.50 eV (77% of the rises' mean size). 40% of those layers were of O, CO, Cl or F, and 75% on pure metals. A full layer can jam, since a step's products need their whole size in it, which can give a false lack of growth. Growth can be very sensitive to those sizes: making one residue 7% smaller cut one cycle's a hundredfold, and giving fragments that differ only in H their own sizes, in place of one, moved some onsets by over 200 K, in several functionals alike. The model also assumes that H crowds only H, that bare metal atoms crowd only each other, that a co-reactant's own O, N, halogen, Si, B, Al or Zn species crowd only each other (but for O beside a halide or oxide precursor), and that all the rest crowd each other. In DFT's layers those groups do crowd each other. The assumption stands in for a real layer's defects and for reactions on top of it, so the groups' amounts can add up to more than a real face holds. One further run has a single group. Where a layer was calculated in two cells, and its lone fragment binds more strongly in the wider one than in the narrower, that gain is left out, as is any smaller repulsion."}, "checks_against_measurements": ["This model missed our pass mark against published processes (70% of each outcome right, and temperatures within 50 K, better than guessing their median and 75% in order). So did an earlier version, whose cases guided its changes. It ran at its own doses, on flat faces, and is fitted to no case, but wasn't built blind to any. Growth counted, self-limited or not, at any temperature that the paper tried, unless one foreign solid stayed favoured. The figures are rev-vdW-DF2's. Its new cases are too few for a pass. Of 6 processes that grew the metal, it grew it in 3, but all of those are just old cases with one more dose. In 6 that grew an oxide or a nitride, it grew no metal, but nothing else either. For 7 precursors, its temperatures of decomposition were a mean 219 K from the published ones (42% of the absolute temperature; +162 K with its sign), or 120 K (23%; +40 K) if their carbon can become graphite, against 85 K for guessing their median. Many of the published ones are only upper bounds, and one is disputed. On the old cases, which are no test of the changes, it grew the metal in 19 of the 24 that did (RPBE in 4, and rev-vdW-DF2 in 2 if every adsorbate crowds every other), and wrongly in 3 of the 11 that didn't. It was off by 78 K (16%; +58 K) in 18 lowest reported temperatures of growth, against 47 K for guessing, and by 267 K (50%; +255 K) in 8 of decomposition, or 126 K (24%; +37 K) with graphite, against 86 K. Temperatures outside 50 to 650 °C count as those ends, and without graphite 9 of the 15 precursors didn't decompose below 650 °C. Most of the processes that grew the metal burn the ligands of Ru, Rh or Ir, and none confirms the model's growth from a chloride, or of a silicide or an aluminide.", "Against the tabulated enthalpies of 26 whole reactions of 12 precursors (halides, carbonyls and RuO₄), for each molecule of precursor, the mean absolute error was 1.57 eV (47% of the mean size) in rev-vdW-DF2, 1.59 (47%) in r²SCAN+rVV10, 1.94 (57%) in optB88-vdW and 1.76 (52%) in RPBE. Every one was too far uphill in every method, so the methods' spread doesn't show this error. VASP repeated three of them in all but RPBE, and was a further 0.05 to 0.36 eV uphill (2% to 13% of the error). In rev-vdW-DF2, 93 differences between them of over 0.3 eV (5.1 on average) were 15% off, and 95% had the right sign. So rev-vdW-DF2 missed our pass mark (0.5 eV and 15%). For 3 that burn two precursors' ligands, the mean absolute error was 5.53 eV (8.9% of the mean size) in rev-vdW-DF2, 4.46 (7.1%) in r²SCAN+rVV10, 5.67 (9.1%) in optB88-vdW and 4.88 (7.8%) in RPBE. So rev-vdW-DF2 missed our pass mark (the same).", "Against 15 barriers of small molecules on Ru, Rh, Ir and NiAl, derived from measurements (three are those of functionals that match molecular beams, one of them RPBE), the mean absolute error was 0.41 eV (46% of the mean size) in rev-vdW-DF2, 0.50 (55%) in r²SCAN+rVV10, 0.35 (39%) in optB88-vdW and 0.16 (18%) in RPBE. On average rev-vdW-DF2 put the 7 from the gas 0.56 eV (77%) too low, the 5 splittings on the surface 0.29 eV (31%) too low and the 3 recombinations 0.28 eV (22%) too high. In rev-vdW-DF2, 29 differences between them of over 0.2 eV (0.87 on average) were 58% off, and 86% had the right sign. So rev-vdW-DF2 missed our pass mark (0.2 eV and 25%, with differences under 50% off and 85% right in sign). RPBE met it. Trends between faces are barely tested. No measured case had a halogen, a precursor or a large ligand, or was on Mo or a silicide.", "Against 9 binding energies of H, O and small molecules on Ru, Rh and Ir, derived from measurements, the mean absolute error was 0.33 eV (29% of the mean size) in rev-vdW-DF2, 0.49 (43%) in r²SCAN+rVV10, 0.33 (29%) in optB88-vdW and 0.29 (25%) in RPBE. In rev-vdW-DF2, all of them were too strong. RPBE's error is mostly that of NH₃ and two alkanes, which it binds too weakly or not at all. In rev-vdW-DF2, 7 differences between them of over 0.2 eV (0.61 on average) were 25% off, and 100% had the right sign. So rev-vdW-DF2 missed our pass mark (0.2 eV and 25%, with differences under 50% off and 85% right in sign). Trends between faces are barely tested. No measured case had a halogen, a precursor or a large ligand, or was on Mo or a compound."], "this_network": {"fragments": 56, "steps": {"with a saddle": 84, "with no saddle on their lowest proposed path": 1, "with an estimated top": 2}, "layers": 15}, "how_steps_are_given": "Each functional's list is the reaction energy and the barrier (electronic, in eV), and log10 of the rate constant per second at 200, 300 and 400 °C. All are for the bare face, and count from reactants that lie apart, so crowding changes them. A rate is the constant times each reactant's coverage, and a landing's is for one site at its dose's pressure. The bonds and the prefactor are rev-vdW-DF2's, and the prefactor goes with the electronic barrier at 300 °C. The lists of fastest steps rank only scissions, chosen transfers and desorption, and not additions or most other reverse steps, which may be faster.", "cycle": {"simulation": "rev-vdW-DF2's at 400 °C", "outcome": "the cycles deposit an excess of the co-reactant's metal, with solid C favoured; the co-reactant by itself, from the clean face, goes on depositing its own metal", "route": "A closed route for one unit of film, which doesn't run at any useful rate. It's pieced together from the commonest steps in any of that simulation's cycles, with a preference for taking up a co-reactant and for ordinary by-products.", "net": {"reaction": "Co(Me-amd)2(g) + Al(C2H5)3(g) → CoAl(s) + 2 CH3CN(g) + 4 C2H4(g) + 2 HCN(g) + 9/2 H2(g)", "electronic energy, and free energy at 200, 300 and 400 °C with each gas at 1 bar, in eV": {"rev-vdW-DF2": [6.39, -1.75, -3.15, -4.55], "r²SCAN+rVV10": [7.51, -0.62, -2.03, -3.43], "optB88-vdW": [6.27, -1.87, -3.27, -4.67], "RPBE": [4.76, -3.38, -4.78, -6.18]}, "agreement": "The functionals agree on the sign at 300 °C, where they differ by up to 2.75 eV, or 83% of its mean size.", "by_other_methods": {"about": "Enthalpy at 298 K, partly from measurement. The gases and the solid's free atoms are in each method, in Gaussians, with rev-vdW-DF2's vibrations. The atoms condense by their elements' measured enthalpies of sublimation (CRC Handbook, 2000), and a compound forms from its elements in rev-vdW-DF2. It has no spin–orbit coupling, whose lowering of a heavy atom would put deposition further downhill. No rate or simulation uses it. Against the tabulated enthalpies of 12 reductions of gaseous halides and oxides by H₂, the mean absolute error was 0.46 eV (20% of the mean size) in ωB97M-V, 0.55 (23%) in ωB97M(2) and 0.35 (15%) in CCSD(T). So ωB97M-V missed our pass mark (0.5 eV and 15%). On the 26 reactions by which the slabs' methods were checked, the mean absolute error was 0.72 eV (21% of the mean size) in ωB97M-V, 0.85 (25%) in ωB97M(2) and 0.32 (9.4%) in CCSD(T). On the 3 that burn ligands, the mean absolute error was 1.68 eV (2.7% of the mean size) in ωB97M-V, 1.68 (2.7%) in ωB97M(2) and 0.32 (2.1%) in CCSD(T) (on the 1 that gave a value). No scored case had Rh or Ir. The double hybrid ωB97M(2) can break down on Ni and Co complexes: it gives 4.0 eV for Ni(CO)4 → Ni + 4 CO, over twice CCSD(T)'s 1.9. No scored case had Co.", "enthalpy_at_25_°C_eV": {"ωB97M-V": 4.98, "ωB97M(2)": 4.87}}}, "doses": [{"dose": "Co(Me-amd)2", "sum": "Co(Me-amd)2(g) + Al* → CoAl(s) + 2 CH3CN(g) + 2 HCN(g) + 9/2 H2(g) + CHC*", "steps": [{"step": "Co(Me-amd)2(g) → Co(Me-amd)2*", "rev-vdW-DF2": [-3.69, 0.0, 3.7, 3.7, 3.7], "r²SCAN+rVV10": [-3.92, 0.0, 3.7, 3.7, 3.7], "optB88-vdW": [-3.6, 0.0, 3.7, 3.7, 3.7], "RPBE": [-0.7, 0.0, -0.9, -2.0, -2.7]}, {"step": "Co(Me-amd)2* → Co(Me-amd)* + Me-amd*", "note": "Its top is the highest of several saddles.", "rev-vdW-DF2": [-0.09, 0.42, 8.3, 9.1, 9.6], "r²SCAN+rVV10": [0.03, 0.54, 7.0, 8.0, 8.7], "optB88-vdW": [-0.13, 0.43, 8.2, 9.0, 9.5], "RPBE": [0.21, 10.6, 11.0, 11.2], "bonds_at_the_saddle": "Co–N 2.01 Å", "log10_prefactor": 12.8}, {"step": "Co(Me-amd)* → Co* + Me-amd*", "rev-vdW-DF2": [-0.27, 0.22, 10.6, 11.0, 11.3], "r²SCAN+rVV10": [7.8, 8.7, 9.4], "optB88-vdW": [-0.23, 0.18, 11.0, 11.4, 11.6], "RPBE": [-0.38, 0.13, 11.5, 11.8, 12.0], "bonds_at_the_saddle": "Co–N 2.44 Å", "log10_prefactor": 12.9}, {"step": "Me-amd* → CH3NC(CH3)NCH2* + H*", "times": "2", "rev-vdW-DF2": [-0.44, 0.37, 9.0, 9.5, 9.8], "r²SCAN+rVV10": [-0.49, 0.33, 9.5, 9.9, 10.1], "optB88-vdW": [-0.35, 7.9, 8.6, 9.0], "RPBE": [0.06, 0.78, 4.7, 5.9, 6.8], "bonds_at_the_saddle": "C–H 1.47 Å", "log10_prefactor": 12.8}, {"step": "CH3NC(CH3)NCH2* → CH3NC(CH3)NCH* + H*", "times": "2", "rev-vdW-DF2": [-0.37, 0.24, 13.0, 13.1, 13.1], "r²SCAN+rVV10": [-0.44, 0.19, 13.0, 13.1, 13.1], "optB88-vdW": [-0.35, 12.6, 13.0, 13.1], "RPBE": [-0.67, 0.0, 13.0, 13.1, 13.1], "bonds_at_the_saddle": "C–H 1.55 Å", "log10_prefactor": 15.2}, {"step": "CH3NC(CH3)NCH* → CH2NC(CH3)NCH* + H*", "times": "2", "rev-vdW-DF2": [-0.18, 0.72, 5.8, 6.9, 7.7], "r²SCAN+rVV10": [-0.35, 0.6, 7.1, 8.0, 8.6], "optB88-vdW": [-0.03, 0.88, 4.2, 5.5, 6.5], "RPBE": [0.22, 1.09, 1.9, 3.7, 4.9], "bonds_at_the_saddle": "C–H 1.52 Å", "log10_prefactor": 13.3}, {"step": "CH2NC(CH3)NCH* → CHNC(CH3)NCH* + H*", "times": "2", "rev-vdW-DF2": [-0.34, 11.4, 11.7, 12.0], "r²SCAN+rVV10": [-0.43, 0.22, 12.2, 12.4, 12.5], "optB88-vdW": [-0.22, 0.41, 10.1, 10.6, 11.0], "RPBE": [-0.27, 0.36, 10.6, 11.1, 11.4], "bonds_at_the_saddle": "C–H 1.61 Å", "log10_prefactor": 14.2}, {"step": "CHNC(CH3)NCH* → CHNC(CH3)NC* + H*", "times": "2", "rev-vdW-DF2": [-0.46, 0.33, 10.8, 11.2, 11.5], "r²SCAN+rVV10": [-0.47, 0.39, 10.1, 10.6, 11.0], "optB88-vdW": [-0.45, 0.33, 10.8, 11.2, 11.5], "RPBE": [-0.74, 0.18, 12.3, 12.5, 12.6], "bonds_at_the_saddle": "C–H 1.50 Å", "log10_prefactor": 14.1}, {"step": "CHNC(CH3)NC* → CH3C(N)NC* + CH*", "times": "2", "rev-vdW-DF2": [-0.6, 0.96, 2.9, 4.6, 5.8], "r²SCAN+rVV10": [-0.65, 2.3, 4.1, 5.4], "optB88-vdW": [-0.59, 0.95, 3.1, 4.7, 5.9], "RPBE": [-0.55, 1.14, 1.0, 3.0, 4.4], "bonds_at_the_saddle": "N–C 1.95 Å", "log10_prefactor": 13.1}, {"step": "CH3C(N)NC* → CH3CN* + CN*", "times": "2", "rev-vdW-DF2": [-0.36, 0.85, 4.0, 5.6, 6.7], "r²SCAN+rVV10": [0.77, 4.9, 6.3, 7.3], "optB88-vdW": [-0.38, 0.78, 4.7, 6.2, 7.2], "RPBE": [-0.17, 1.03, 2.1, 4.0, 5.3], "bonds_at_the_saddle": "N–C 1.92 Å", "log10_prefactor": 13.0}, {"step": "CH3CN* → CH3CN(g)", "times": "2", "rev-vdW-DF2": [2.17, 2.17, -5.2, -1.4, 1.4], "r²SCAN+rVV10": [2.52, 2.52, -9.0, -4.4, -1.3], "optB88-vdW": [2.06, 2.06, -4.2, -0.5, 2.1], "RPBE": [1.17, 1.17, 5.4, 7.4, 8.8], "log10_prefactor": 17.7}, {"step": "CH* → C* + H*", "times": "2", "rev-vdW-DF2": [-0.14, 0.9, 4.3, 5.9, 6.9], "r²SCAN+rVV10": [-0.25, 0.85, 4.9, 6.3, 7.3], "optB88-vdW": [-0.1, 0.95, 3.8, 5.4, 6.6], "RPBE": [1.14, 1.8, 3.8, 5.2], "bonds_at_the_saddle": "C–H 1.53 Å", "log10_prefactor": 13.8}, {"step": "CN* + H* → HCN*", "times": "2", "rev-vdW-DF2": [0.03, 1.0, 2.5, 4.3, 5.7], "r²SCAN+rVV10": [0.03, 1.07, 1.7, 3.7, 5.1], "optB88-vdW": [0.02, 1.03, 2.2, 4.1, 5.4], "RPBE": [0.99, 2.5, 4.4, 5.7], "bonds_at_the_saddle": "C–H 1.41 Å", "log10_prefactor": 13.1}, {"step": "HCN* → HCN(g)", "times": "2", "rev-vdW-DF2": [2.29, 2.29, -6.8, -2.6, 0.3], "r²SCAN+rVV10": [2.67, 2.67, -10.8, -5.9, -2.5], "optB88-vdW": [2.17, 2.17, -5.5, -1.6, 1.2], "RPBE": [1.47, 1.47, 1.9, 4.6, 6.4], "log10_prefactor": 17.5}, {"step": "2 C* → C2*", "rev-vdW-DF2": [0.5, 1.68, -4.3, -1.2, 1.0], "r²SCAN+rVV10": [0.77, 1.94, -7.0, -3.5, -1.0], "optB88-vdW": [0.38, 1.67, -4.2, -1.1, 1.1], "RPBE": [0.2, 1.73, -4.9, -1.7, 0.6], "bonds_at_the_saddle": "C–C 2.00 Å", "log10_prefactor": 13.6}, {"step": "C2* + H* → CHC*", "rev-vdW-DF2": [2.3, 4.2, 5.5], "r²SCAN+rVV10": [-0.32, 2.3, 4.2, 5.5], "optB88-vdW": [-0.27, 1.06, 1.8, 3.8, 5.2], "RPBE": [-0.35, 0.99, 2.5, 4.4, 5.7], "bonds_at_the_saddle": "C–H 1.62 Å", "log10_prefactor": 13.1}, {"step": "2 H* → H2*, with no saddle by assumption", "times": "9/2", "note": "Many starts of H2* fell apart as they relaxed on the learned potential PET-MAD, so the simulation lets it split and rejoin with no saddle, beside any path that has one. DFT didn't test that.", "reaction_energy_eV": {"rev-vdW-DF2": 1.43, "r²SCAN+rVV10": 1.67, "optB88-vdW": 1.3, "RPBE": 1.2}}, {"step": "H2* → H2(g)", "times": "9/2", "rev-vdW-DF2": [0.04, 0.04, 11.6, 11.5, 11.4], "r²SCAN+rVV10": [0.04, 0.04, 11.7, 11.6, 11.5], "optB88-vdW": [0.05, 0.05, 11.5, 11.4, 11.3], "RPBE": [0.0, 0.0, 12.1, 11.9, 11.8], "log10_prefactor": 11.9}, {"step": "Co* → Co(s)", "note": "r²SCAN+rVV10's energy is left out, since the adatom's borrowed change with spin wouldn't cancel against the solid's own. That functional's simulation still uses it.", "reaction_energy_eV": {"rev-vdW-DF2": -0.96, "optB88-vdW": -0.91, "RPBE": -0.7}}, {"step": "Co(s) + Al* → CoAl(s)", "reaction_energy_eV": {"rev-vdW-DF2": -0.65, "r²SCAN+rVV10": -0.53, "optB88-vdW": -0.62, "RPBE": -0.77}}]}, {"dose": "Al(C2H5)3", "sum": "Al(C2H5)3(g) + CHC* → Al* + 4 C2H4(g)", "steps": [{"step": "Al(C2H5)3(g) → Al(C2H5)3*", "rev-vdW-DF2": [-1.7, 0.0, 4.9, 4.8, 4.8], "r²SCAN+rVV10": [-1.89, 0.0, 4.9, 4.8, 4.8], "optB88-vdW": [-1.68, 0.0, 4.9, 4.8, 4.8], "RPBE": [-0.24, 0.0, 1.4, 1.2, 1.0]}, {"step": "Al(C2H5)3* → Al(C2H5)2* + C2H5*", "note": "Its lowest proposed path had no saddle. Any further barrier is the height of a pose on that path over the lowest one.", "rev-vdW-DF2": [-0.58, 0.0, 13.0, 12.8, 12.7], "r²SCAN+rVV10": [-0.84, 0.0, 13.0, 13.1, 13.1], "optB88-vdW": [-0.42, 0.05, 12.5, 12.4, 12.4], "RPBE": [-0.45, 10.0, 10.4, 10.7], "log10_prefactor": 12.8}, {"step": "Al(C2H5)2* → Al(C2H5)* + C2H5*", "rev-vdW-DF2": [-0.44, 0.01, 12.4, 12.4, 12.4], "r²SCAN+rVV10": [-0.52, 0.02, 12.3, 12.3, 12.3], "optB88-vdW": [-0.36, 0.02, 12.3, 12.3, 12.4], "RPBE": [-0.45, 0.03, 12.2, 12.2, 12.3], "bonds_at_the_saddle": "Al–C 2.40 Å", "log10_prefactor": 12.5}, {"step": "Al(C2H5)* → Al* + C2H5*", "rev-vdW-DF2": [0.57, 1.26, -0.9, 1.3, 2.9], "r²SCAN+rVV10": [0.53, 1.35, -1.8, 0.6, 2.3], "optB88-vdW": [0.69, 1.35, -1.9, 0.5, 2.2], "RPBE": [1.09, 1.71, -5.8, -2.7, -0.5], "bonds_at_the_saddle": "Al–C 2.45 Å", "log10_prefactor": 12.4}, {"step": "C2H5* → C2H4* + H*", "times": "3", "rev-vdW-DF2": [-0.72, 0.17, 11.3, 11.5, 11.6], "r²SCAN+rVV10": [-0.82, 0.14, 11.6, 11.7, 11.8], "optB88-vdW": [-0.62, 10.2, 10.5, 10.8], "RPBE": [-0.54, 0.32, 9.7, 10.1, 10.4], "bonds_at_the_saddle": "C–H 1.44 Å", "log10_prefactor": 13.0}, {"step": "CHC* + H* → CH2C*", "rev-vdW-DF2": [0.02, 0.92, 3.8, 5.5, 6.7], "r²SCAN+rVV10": [0.06, 0.96, 3.3, 5.1, 6.4], "optB88-vdW": [0.0, 0.95, 3.4, 5.2, 6.5], "RPBE": [-0.16, 0.81, 4.9, 6.4, 7.5], "bonds_at_the_saddle": "C–H 1.48 Å", "log10_prefactor": 13.6}, {"step": "CH2C* + H* → CH2CH*", "rev-vdW-DF2": [0.51, 0.88, 3.4, 5.1, 6.2], "r²SCAN+rVV10": [0.62, 1.01, 2.1, 4.0, 5.3], "optB88-vdW": [0.47, 0.86, 3.6, 5.2, 6.4], "RPBE": [0.46, 0.91, 3.1, 4.8, 6.0], "bonds_at_the_saddle": "C–H 1.58 Å", "log10_prefactor": 12.8}, {"step": "CH2CH* + H* → C2H4*", "rev-vdW-DF2": [0.2, 0.5, 7.4, 8.4, 9.1], "r²SCAN+rVV10": [0.22, 0.52, 7.3, 8.3, 9.0], "optB88-vdW": [0.18, 0.52, 7.3, 8.3, 9.0], "RPBE": [0.16, 0.51, 7.4, 8.3, 9.0], "bonds_at_the_saddle": "C–H 1.70 Å", "log10_prefactor": 12.8}, {"step": "C2H4* → C2H4(g)", "times": "4", "rev-vdW-DF2": [1.4, 1.4, 2.4, 5.0, 6.7], "r²SCAN+rVV10": [1.69, 1.69, -0.7, 2.4, 4.5], "optB88-vdW": [1.25, 1.25, 4.0, 6.3, 7.8], "RPBE": [0.61, 0.61, 10.8, 11.9, 12.6], "log10_prefactor": 17.2}]}]}, "competing_reactions": {"fastest_steps_of_each_reactant_and_ligand": {"Co(Me-amd)2*": [{"step": "Co(Me-amd)2* → Co(Me-amd)* + Me-amd*", "values": "as above"}, {"step": "Co(Me-amd)2* → Co(CH3NC(CH3)NCH2)(Me-amd)* + H*", "rev-vdW-DF2": [-0.3, 0.55, 8.0, 8.8, 9.3], "r²SCAN+rVV10": [0.59, 7.6, 8.5, 9.1], "optB88-vdW": [-0.21, 6.9, 7.9, 8.6], "RPBE": [-0.6, 0.64, 7.0, 8.0, 8.7], "bonds_at_the_saddle": "C–H 1.48 Å", "log10_prefactor": 13.7}, {"step": "Co(Me-amd)2* + H* → Co(Me-amd)* + HMe-amd*", "note": "Its top is the highest of several saddles.", "rev-vdW-DF2": [0.52, 2.0, -10.1, -6.2, -3.4], "r²SCAN+rVV10": [-13.1, -8.6, -5.5], "optB88-vdW": [0.49, 1.92, -9.3, -5.5, -2.9], "RPBE": [0.13, 1.56, -5.5, -2.3, -0.2], "bonds_at_the_saddle": "Co–N 3.47 Å, N–H 1.03 Å", "log10_prefactor": 11.4}, {"step": "Co(Me-amd)2* → Co(Me-amd)2(g)", "rev-vdW-DF2": [3.69, 3.69, -14.2, -7.5, -2.8], "r²SCAN+rVV10": [3.92, 3.92, -16.6, -9.5, -4.6], "optB88-vdW": [3.6, 3.6, -13.3, -6.7, -2.2], "RPBE": [0.7, 0.7, 13.0, 13.1, 13.1], "log10_prefactor": 24.9}], "Al(C2H5)3*": [{"step": "Al(C2H5)3* → Al(C2H5)2* + C2H5*", "values": "as above"}, {"step": "Al(C2H5)3* → Al(C2H5)3(g)", "rev-vdW-DF2": [1.7, 1.7, 1.0, 4.0, 6.1], "r²SCAN+rVV10": [1.89, 1.89, -1.1, 2.3, 4.6], "optB88-vdW": [1.68, 1.68, 1.2, 4.2, 6.2], "RPBE": [0.24, 0.24, 13.0, 13.1, 13.1], "log10_prefactor": 18.9}], "Me-amd*": [{"step": "Me-amd* → CH3NC(CH3)NCH2* + H*", "values": "as above"}], "C2H5*": [{"step": "C2H5* → C2H4* + H*", "values": "as above"}, {"step": "C2H5* → CH3CH* + H*", "rev-vdW-DF2": [-0.45, 0.26, 11.0, 11.4, 11.6], "r²SCAN+rVV10": [-0.55, 0.31, 10.5, 11.0, 11.3], "optB88-vdW": [-0.34, 0.3, 10.6, 11.0, 11.3], "RPBE": [-0.37, 0.3, 10.7, 11.1, 11.4], "bonds_at_the_saddle": "C–H 1.65 Å", "log10_prefactor": 13.7}, {"step": "C2H5* → CH2* + CH3*", "rev-vdW-DF2": [0.01, 1.11, 1.3, 3.4, 4.8], "r²SCAN+rVV10": [-0.18, 1.2, 0.4, 2.6, 4.1], "optB88-vdW": [0.13, 1.13, 1.1, 3.2, 4.6], "RPBE": [0.19, 1.2, 0.4, 2.6, 4.1], "bonds_at_the_saddle": "C–C 2.01 Å", "log10_prefactor": 13.1}]}, "the_precursor_alone": {"about": "One dose and purge of the precursor on the clean face at 400 °C, in rev-vdW-DF2's simulation.", "gases_given_off_less_taken_up_per_nm2": {"H2(g)": 22, "HCN(g)": 8.9, "CH3CN(g)": 8.9, "Co(Me-amd)2(g)": -4.7, "C2H2(g)": 0.012}, "left_on_each_nm2": {"C2*": 4.4, "Al(Me-amd)*": 0.44, "Co*": 0.3}, "one_of_its_routes": "Co(Me-amd)2(g) → Co(s) + 2 CH3CN(g) + 2 HCN(g) + 5 H2(g) + C2*", "steps": [{"step": "Co(Me-amd)2(g) → Co(Me-amd)2*", "values": "as above"}, {"step": "Co(Me-amd)2* → Co(Me-amd)* + Me-amd*", "values": "as above"}, {"step": "Co(Me-amd)* → Co(CH3NC(CH3)NCH2)* + H*", "rev-vdW-DF2": [-0.75, 0.31, 10.8, 11.2, 11.5], "r²SCAN+rVV10": [-0.9, 0.25, 11.5, 11.8, 12.0], "optB88-vdW": [-0.58, 0.39, 9.9, 10.5, 10.9], "RPBE": [0.39, 10.0, 10.5, 10.9], "bonds_at_the_saddle": "C–H 1.45 Å", "log10_prefactor": 13.9}, {"step": "Co(CH3NC(CH3)NCH2)* → Co* + CH3NC(CH3)NCH2*", "rev-vdW-DF2": [0.04, 0.72, 4.8, 6.1, 7.1], "r²SCAN+rVV10": [0.3, 1.5, 3.4, 4.8], "optB88-vdW": [0.0, 0.62, 5.8, 7.0, 7.9], "RPBE": [0.35, 0.91, 2.6, 4.4, 5.7], "bonds_at_the_saddle": "Co–N 2.98 Å", "log10_prefactor": 12.4}, {"step": "Me-amd* → CH3NC(CH3)NCH2* + H*", "values": "as above"}, {"step": "CH3NC(CH3)NCH2* → CH3NC(CH3)NCH* + H*", "times": "2", "values": "as above"}, {"step": "CH3NC(CH3)NCH* → CH2NC(CH3)NCH* + H*", "times": "2", "values": "as above"}, {"step": "CH2NC(CH3)NCH* → CHNC(CH3)NCH* + H*", "times": "2", "values": "as above"}, {"step": "CHNC(CH3)NCH* → CHNC(CH3)NC* + H*", "times": "2", "values": "as above"}, {"step": "CHNC(CH3)NC* → CH3C(N)NC* + CH*", "times": "2", "values": "as above"}, {"step": "CH3C(N)NC* → CH3CN* + CN*", "times": "2", "values": "as above"}, {"step": "CH3CN* → CH3CN(g)", "times": "2", "values": "as above"}, {"step": "CH* → C* + H*", "times": "2", "values": "as above"}, {"step": "CN* + H* → HCN*", "times": "2", "values": "as above"}, {"step": "HCN* → HCN(g)", "times": "2", "values": "as above"}, {"step": "2 C* → C2*", "values": "as above"}, {"step": "2 H* → H2*, with no saddle by assumption", "times": "5", "values": "as above"}, {"step": "H2* → H2(g)", "times": "5", "values": "as above"}, {"step": "Co* → Co(s)", "values": "as above"}]}, "by_thermodynamics": {"about": "Each reactant's most favourable overall reaction by itself or with the film, whatever its rate, among the calculated solids and this network's gases, by rev-vdW-DF2's free energy at 300 °C.", "Co(Me-amd)2": {"reaction": "4 CoAl(s) + Co(Me-amd)2(g) → 4 AlN(s) + 5 Co(s) + 7/2 C(s) + 9/2 CH4(g)", "electronic energy, and free energy at 200, 300 and 400 °C with each gas at 1 bar, in eV": {"rev-vdW-DF2": [-11.4, -13.21, -13.5, -13.78], "r²SCAN+rVV10": [-12.93, -14.73, -15.03, -15.31], "optB88-vdW": [-12.29, -14.09, -14.39, -14.67], "RPBE": [-9.75, -11.55, -11.85, -12.13]}, "agreement": "The functionals agree on the sign at 300 °C, where they differ by up to 3.18 eV, or 23% of its mean size."}, "Al(C2H5)3": {"reaction": "Al(C2H5)3(g) → 1/4 Al4C3(s) + 3/2 C(s) + 15/4 CH4(g)", "electronic energy, and free energy at 200, 300 and 400 °C with each gas at 1 bar, in eV": {"rev-vdW-DF2": [-2.5, -4.0, -4.27, -4.53], "r²SCAN+rVV10": [-2.67, -4.17, -4.44, -4.7], "optB88-vdW": [-2.47, -3.97, -4.24, -4.5], "RPBE": [-2.22, -3.72, -3.99, -4.25]}, "agreement": "The functionals agree on the sign at 300 °C, where they differ by up to 0.45 eV, or 11% of its mean size."}}, "decomposition_in_the_gas": {"method": "Single points in Gaussian bases in our DFT code, on PBE0-D3(BJ) structures, for the single steps that a search with the learned potential OrbMol-v2 found likeliest. Saddles have transition-state theory's rates, and bonds that break without one a ceiling, from rejoining at every collision. The rates are for 10 Pa of the vapour in 100 Pa of N2, and are forward ones alone, so less is lost where the products rejoin. Surfaces, chains and routes of several steps aren't counted, and can be far faster. Against 5 measured rates of silanes' and aluminium alkyls' eliminations at high pressure, the rates were off by a mean factor of 18.1 in ωB97M-V, 19.8 in PBE0-D3(BJ) and 86.0 in r²SCAN-D4. As free-energy barriers, in ωB97M-V, 8 differences between them of over 0.2 eV (0.68 on average) were 29% off, and 100% had the right sign. So ωB97M-V missed our pass mark (tenfold, with differences under 50% off and 85% right in sign). No transition metal's rate was checked, nor the slowing at low pressure. These rates aren't in the simulation.", "Co(Me-amd)2": {"fastest_at_400_°C": "Co(Me-amd)2 → CoH(Me-amd) + CH3NC(CH3)NCH2", "log10 of a ceiling on the calculated channels' forward rate per second at 200, 300 and 400 °C": {"ωB97M-V": [-8.4, -3.3, 0.2], "PBE0-D3(BJ)": [-9.8, -4.4, -0.7], "r²SCAN-D4": [-8.3, -3.6, -0.1], "ωB97M(2)": [-9.2, -4.0, -0.3]}}, "Al(C2H5)3": {"fastest_at_400_°C": "Al(C2H5)3 → AlH(C2H5)2 + C2H4", "log10 of the calculated channels' forward rate per second at 200, 300 and 400 °C": {"ωB97M-V": [-1.5, 1.0, 2.8], "PBE0-D3(BJ)": [-0.8, 1.6, 3.3], "r²SCAN-D4": [0.5, 2.6, 4.2], "ωB97M(2)": [-2.0, 0.6, 2.4], "CCSD(T)": [-1.8, 0.8, 2.6]}}}}, "simulated_growth": {"about": "Simulated every 25 °C. Growth is the metal's atoms a nm² in the last cycle, and counts from 0.15. It's unlimited, as in chemical vapour deposition, if it's over 30 or if a dose of the precursor by itself still deposits over a quarter as much after 200 to 1,900 s of it, on the shared steps, which lack any traps or routes that this cycle's add. That deposit may then still be changing, by tenfold or more. What one reactant deposits otherwise is named at about that share, and etching is a net loss of the metal. Such rates assume an endless supply of gas. Self-limited growth needn't be saturated, since the cycle may clear the residues that stop a reactant by itself. A window is where growth is self-limited, the metal's share of the deposit is within 9 at.% of the film's, the precursor doesn't go on depositing with its residues, and no foreign solid is named. One is named only if it's favoured at the end of every dose (in unlimited growth, of the precursor's), among the elements and the incomplete set of compounds, nearly all binary, that were calculated. The face also has to hold over one atom a nm² of each of its foreign elements, even if only in whole ligands, so a solid may be favoured within a window too. Of several, the one that gains most for each of its atoms is named, though another may be more stable. All four functionals put every checked deposition from a halide, a carbonyl or RuO4 too far uphill, by about half of its enthalpy's mean size, so a lack of growth, or etching, may be false even where they agree.", "doubt": "The precursor's carbon has no sink in the model's main runs, so any that stays shuts the face, and limits the growth by assumption. A lack of deposition by the precursor alone, or a window's upper end, is therefore no sign that it's stable. In the other limit, if its carbon can also become graphite with no barrier, which may be too easy, the precursor alone first goes on depositing at 150 °C in rev-vdW-DF2. Only bare C atoms and chains become graphite, so any other fragments can jam the face, and delay that by over 100 K. Each functional takes free Co(Me-amd)2 at its own lowest spin, with 1 unpaired electron in rev-vdW-DF2, but 3 in r²SCAN+rVV10. On the face they all began from rev-vdW-DF2's spin, so one that favours another may bind it too weakly, by up to several tenths of an eV.", "rev-vdW-DF2": {"outcomes": {"50 to 200 °C": "no growth of CoAl, with solid C favoured", "225 to 250 °C": "no growth of CoAl, with solid C favoured; the co-reactant by itself, from the clean face, goes on depositing its own metal", "275 to 650 °C": "the cycles deposit an excess of the co-reactant's metal, with solid C favoured; the co-reactant by itself, from the clean face, goes on depositing its own metal"}, "°C": [100, 150, 200, 250, 300, 350, 400], "Co in a cycle": [0, 0, 0, 0, 0, 0, 0], "Al in a cycle": [0, 0.13, 0.059, 0.63, 4.3, 22, 84], "Co from the precursor alone, with no sink for its carbon": [0, 0.0088, 0, 0, 0, 0, 0], "Co from the precursor alone, if its residues can form solids, and its carbon graphite, with no barrier": [0, 0.3, 5.3, 55, 220, 500, 1000], "atoms from Al(C2H5)3 alone, in one dose after a long exposure of the clean face": [0, 0.018, 0.054, 0.61, 4.3, 23, 91], "still_changing_in_the_last_cycle": "125 to 175 °C", "C left in broken ligands by its first dose": [12, 12, 7.0, 8.9, 8.9, 8.9, 8.9], "at_250_°C_where_the_cycles_give_no_growth": {"left_on_each_nm2": {"Al*": 14, "Al(C2H5)*": 4.7, "C2*": 2.5}, "most_limiting_step": "C2H2* → C2H2(g), in the dose and purge of Al(C2H5)3. Its barrier on the bare face is 3.06 eV. Made ten times faster both ways, it raises the growth a few cycles later from 0.00011 to 0.022, the most of 33 tried that pile up no residue. Over the last 20 of 200 more cycles the mean growth is 0.02 with that haste, and 0.00011 without."}}, "r²SCAN+rVV10": {"outcomes": {"50 to 200 °C": "no growth of CoAl, with solid C favoured", "225 to 250 °C": "no growth of CoAl, with solid C favoured; the co-reactant by itself, from the clean face, goes on depositing its own metal", "275 to 650 °C": "the cycles deposit an excess of the co-reactant's metal, with solid C favoured; the co-reactant by itself, from the clean face, goes on depositing its own metal"}, "°C": [100, 150, 200, 250, 300, 350, 400], "Co in a cycle": [0, 0, 0, 0, 0, 0, 0], "Al in a cycle": [0, 0, 0.066, 0.63, 5.2, 32, 160], "Co from the precursor alone, with no sink for its carbon": [0, 0, 0.017, 0, 0, 0, 0], "Co from the precursor alone, if its residues can form solids, and its carbon graphite, with no barrier": [0.0058, 0.0062, 6.3, 17], "atoms from Al(C2H5)3 alone, in one dose after a long exposure of the clean face": [0, 0, 0.056, 0.58, 5.0, 33, 170], "still_changing_in_the_last_cycle": "200 °C", "C left in broken ligands by its first dose": [11, 11, 7.7, 6.6, 6.7, 7.5, 8.3], "at_250_°C_where_the_cycles_give_no_growth": {"left_on_each_nm2": {"Al*": 14, "C2H2*": 5.6, "Al(C2H5)*": 4.7, "H*": 4.2}}}, "optB88-vdW": {"outcomes": {"50 to 250 °C": "no growth of CoAl, with solid C favoured", "275 °C": "no growth of CoAl, with solid AlN favoured", "300 to 325 °C": "no growth of CoAl, with solid AlN favoured; the co-reactant by itself, from the clean face, goes on depositing its own metal", "350 to 400 °C": "no growth of CoAl, with solid C favoured; the co-reactant by itself, from the clean face, goes on depositing its own metal", "425 to 650 °C": "the cycles deposit an excess of the co-reactant's metal, with solid C favoured; the co-reactant by itself, from the clean face, goes on depositing its own metal"}, "°C": [100, 150, 200, 250, 300, 350, 400], "Co in a cycle": [0.014, 0, 0, 0, 0, 0, 0], "Al in a cycle": [0, 0, 0.053, 0.037, 0.12, 0.13, 0.8], "Co from the precursor alone, with no sink for its carbon": [0.0088, 0, 0, 0, 0, 0, 0], "Co from the precursor alone, if its residues can form solids, and its carbon graphite, with no barrier": [0.018, 0.79, 20, 140, 400, 840, 1600], "atoms from Al(C2H5)3 alone, in one dose after a long exposure of the clean face": [0, 0, 0.023, 0.036, 0.29, 1.8, 8.7], "still_changing_in_the_last_cycle": "100, 150 and 200 to 225 °C", "C left in broken ligands by its first dose": [12, 7.8, 8.7, 8.9, 8.9, 8.9, 8.9], "at_400_°C_where_the_cycles_give_no_growth": {"left_on_each_nm2": {"Al*": 14, "C2*": 4.4, "Al(Me-amd)*": 3.1, "Al(C2H5)*": 0.092}, "most_limiting_step": "C2H2* → C2H2(g), in the dose and purge of Al(C2H5)3. Its barrier on the bare face is 2.90 eV. Made ten times faster both ways, it raises the growth a few cycles later from 4.5e-05 to 0.0083, the most of 31 tried that pile up no residue. Over the last 20 of 200 more cycles the mean growth is 0.0083 with that haste, and 4.6e-05 without."}}, "RPBE": {"outcomes": {"50 to 425 °C": "no growth of CoAl, with solid C favoured", "450 to 500 °C": "no growth of CoAl, with solid C favoured; the co-reactant by itself, from the clean face, goes on depositing its own metal", "525 to 650 °C": "the cycles deposit an excess of the co-reactant's metal, with solid C favoured; the co-reactant by itself, from the clean face, goes on depositing its own metal"}, "°C": [100, 150, 200, 250, 300, 350, 400], "Co in a cycle": [0, 0, 0, 0, 0, 0, 0], "Al in a cycle": [0, 0, 0, 0, 0, 0.048, 0.1], "Co from the precursor alone, with no sink for its carbon": [0, 0, 0, 0, 0, 0, 0], "Co from the precursor alone, if its residues can form solids, and its carbon graphite, with no barrier": [0.0059, 0.0061, 0, 0, 0, 0, 0], "atoms from Al(C2H5)3 alone, in one dose after a long exposure of the clean face": [0, 0, 0, 0, 0, 0.045, 0.096], "still_changing_in_the_last_cycle": "350 to 400 °C", "C left in broken ligands by its first dose": [1.9, 0.23, 0.06, 0.021, 0.009, 0, 0], "at_400_°C_where_the_cycles_give_no_growth": {"left_on_each_nm2": {"Al*": 13, "C2*": 4.3, "Al(C2H5)*": 3.7, "C*": 0.14}}}, "rev-vdW-DF2, if every adsorbate crowds every other": {"50 to 650 °C": "no growth of CoAl, with solid C favoured"}}, "one_simulated_cycle": {"about": "Cycle 100 of rev-vdW-DF2's simulation at 400 °C, on each nm². Only the largest amounts are given.", "doses": [{"dose": "Co(Me-amd)2", "gases_given_off_less_taken_up": {"H2(g)": 0.02, "C2H4(g)": 0.014, "C2H2(g)": 0.0073}, "left_after_its_purge": {"Al*": 14, "C2*": 4.6, "Al(C2H5)*": 4.0, "Al(Me-amd)*": 0.43}, "change_in_solids": {"Al(s)": 0.022}}, {"dose": "Al(C2H5)3", "gases_given_off_less_taken_up": {"H2(g)": 210, "C2H4(g)": 160, "C2H2(g)": 86, "Al(C2H5)3(g)": -84, "C2H6(g)": 0.059}, "left_after_its_purge": {"Al*": 14, "C2*": 4.6, "Al(C2H5)*": 4.1, "Al(Me-amd)*": 0.43}, "change_in_solids": {"Al(s)": 83}}]}, "simulated_window_up_to_400_°C": {"rev-vdW-DF2": "none", "r²SCAN+rVV10": "none", "optB88-vdW": "none", "RPBE": "none", "agreement": "No functional has one.", "rev-vdW-DF2, if every adsorbate crowds every other": "none"}}